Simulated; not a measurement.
{"formula": "CsTl4Br5", "space_group": "Immm", "property": "band gap", "method": {"name": "HSE06, without phonons or spin–orbit coupling, but for the values that name the coupling", "program": "dft", "known_error": "In our tests on ten halides of Tl or Pb, HSE06 without spin–orbit coupling missed the measured gap by 0.3 eV on average, either way."}, "notes": ["HSE06's band edges were sought on its k-mesh, at points where the ground state's bands lie at or near their edges, and where its own levels pointed to a narrower gap. So a place that symmetry doesn't fix is usually taken from those bands, and is only rough.", "The change that spin–orbit coupling makes to the gap is from HSE06 made self-consistent with it.", "In our tests on five halides of Tl or Pb, HSE06's gap with the coupling was 0.4 to 1.0 eV narrower than the measured one.", "Coordinates of k are in the reciprocal axes of the conventional cell."], "values": {"band_gap_eV": 3.23, "gap_type": "indirect", "valence_top_at": "zone-boundary point k = (0.5, 0.5, 0.5)", "conduction_bottom_at": "near k = (0, 0.43, 1)", "least_direct_gap_eV": 3.28, "least_direct_gap_at": "near k = (0, 0.53, 0)", "band_gap_with_spin_orbit_eV": 2.98, "least_direct_gap_with_spin_orbit_eV": 3.02}, "structure": {"cell": {"a": 4.734, "b": 6.741, "c": 23.806}, "sites": [["Cs", "2a", 0, 0, 0], ["Tl", "4i", 0, 0, 0.206], ["Tl", "4i", 0, 0, 0.3989], ["Br", "2d", 0.5, 0, 0.5], ["Br", "4j", 0.5, 0, 0.1115], ["Br", "4j", 0.5, 0, 0.3045]], "relaxed_in": "r²SCAN+rVV10", "starting_structure": "a calculated one from the Alexandria database"}, "ground_state": {"method": "r²SCAN+rVV10", "program": "dft", "energy_above_hull_meV_per_atom": 44, "band_gap_eV": 2.79, "band_gap_with_spin_orbit_eV": 2.53, "magnetic_order": "none"}, "run_times": {"this_property": ["HSE06 single point with band energies, 2 runs (10 atoms): 10 s (15 k-points, bands at 3 k-points) and 17 s (25 k-points, bands at 9 k-points) on 16 vCPUs (Intel Xeon).", "HSE06+SOC single point with band energies (10 atoms, 15 k-points, bands at 3 k-points): 1.7 min on 16 vCPUs (Intel Xeon).", "Together these used 35 vCPU-minutes."]}}